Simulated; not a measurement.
{"step": "CH2CH* → C2H2* + H*", "face": "TiN(100)", "about": "Part of a network of reactions for the thermal atomic layer deposition of TiN on itself. The slab was cut from the crystal at rev-vdW-DF2's lattice (a = 4.230 Å), and is 6.4 Å thick, with its lowest 50% of atoms held and N and Ti outermost. In rev-vdW-DF2 it had the lowest surface energy of 6 endings with the film's own formula, of 6 low-index faces that aren't polar, each in its smallest cell. In rev-vdW-DF2's tests of this slab with Cl, CO and an adatom, a finer k-mesh than the energies' moved an energy of adsorption by up to 0.03 eV (1.4%), a wider cell (where the site was the same) by 0.010 eV (0.5%), and more held layers by 0.12 eV (6.2%), where the percentages are of those energies' mean size. Its low work function can bring the program's warning of density in the vacuum, but 7.5 Å more vacuum moved the energies of NH₃, NH₂ and Br by under 0.001 eV (0.1% of their binding). Vibrations are taken on a rigid slab, so by the reduced mass the stretch of a bond to one of its N, other than H's, can be a quarter or more too low.", "method": "Plane-wave PAW DFT in our DFT code. rev-vdW-DF2 made the structures and vibrations, from starts that learned potentials proposed, and r²SCAN+rVV10, optB88-vdW and RPBE are single points on those structures. optB88-vdW is close kin to rev-vdW-DF2, so their agreement shows little, and RPBE has no dispersion, so it binds large fragments too weakly. A star marks what is adsorbed. Each fragment is alone in its cell on a clean face, where a film that grows is crowded and rough. Energies are electronic, with no zero-point energy unless they say so. The slab is Ti48N48, with its lowest 48 atoms held, in a cell of 1.07 nm² by 25 Å, with a dipole correction. Its k-mesh is 2×2 shifted for structures and 3×3 for energies, which are extrapolated from a Gaussian smearing of 0.2 eV. Each energy had a search for lower electronic states. rev-vdW-DF2's also tested for a magnet, and the other methods have spin only where it found one. Wavenumbers are with the slab held still, so by the reduced mass the stretch of a bond to one of its atoms is too low, by up to about half where that atom is much the lighter. Reactants and products are each at their lowest found, and apart, from runs that aren't among those timed here. Atoms count as bonded within 1.22 times the sum of their covalent radii plus 0.1 Å, and hollows of different stacking aren't told apart.", "search": "The learned potential PET-MAD began 18 scans and 40 guesses with the bonds half made, and refined the lowest, which it also tried at 24 other places. Another learned potential climbed from 32 copies of the lowest tops. DFT tried 3 of the lowest paths, and a lower one may exist. Moves between sites and conformers are taken to be faster than the step. One calculator jumped between all these structures, which is the likely cause of any warning on its trajectory's energy.", "known_errors": ["Against 15 barriers of small molecules on Ru, Rh, Ir and NiAl, derived from measurements (three are those of functionals that match molecular beams, one of them RPBE), the mean absolute error was 0.41 eV (46% of the mean size) in rev-vdW-DF2, 0.50 (55%) in r²SCAN+rVV10, 0.35 (39%) in optB88-vdW and 0.16 (18%) in RPBE. On average rev-vdW-DF2 put the 7 from the gas 0.56 eV (77%) too low, the 5 splittings on the surface 0.29 eV (31%) too low and the 3 recombinations 0.28 eV (22%) too high. In rev-vdW-DF2, 29 differences between them of over 0.2 eV (0.87 on average) were 58% off, and 86% had the right sign. So rev-vdW-DF2 missed our pass mark (0.2 eV and 25%, with differences under 50% off and 85% right in sign). RPBE met it. Trends between faces are barely tested. No measured case had a halogen, a precursor or a large ligand, or was on Mo or a silicide.", "A random 162 steps were searched again on PET-MAD alone, about three times as hard and from another seed. In rev-vdW-DF2 its top was over 0.1 eV lower (about 14% of a typical barrier) in 24, and that much higher in 11. Only 10 of the lower ones were converged saddles that lead to the products, and those were at most 0.5 eV lower.", "As a test of the program alone, VASP made r²SCAN+rVV10 single points on the same structures for 1099 steps of smaller fragments without spin. Its barriers differed from our DFT code's by a mean 0.004 eV (0.6% of their mean size), and by at most 0.03."], "outcome": "The top is a saddle that was converged on DFT's forces, with a negative curvature along its mode. DFT relaxations from its two sides gave the structures before and after it. Those could stop at 0.05 eV/Å, so either may be a shelf and no true minimum.", "top_above_the_reactants_eV": {"rev-vdW-DF2": 1.61, "r²SCAN+rVV10": 1.63, "optB88-vdW": 1.7, "RPBE": 1.85, "range": "0.24 eV, 14% of their mean size (0.09 eV without RPBE)"}, "reaction_energy_eV": {"rev-vdW-DF2": 1.36, "r²SCAN+rVV10": 1.35, "optB88-vdW": 1.41, "RPBE": 1.73, "range": "0.38 eV, 26% of their mean size (0.06 eV without RPBE)", "signs": "agree"}, "rates": {"about": "By transition-state theory, at kT/h over the highest in free energy of the top and the two sides, with no tunnelling, diffusion or count of equivalent paths. Where two fragments meet, a constant is per site, and is to be multiplied by both coverages. The adsorbate's atoms vibrate harmonically on a rigid slab, with imaginary modes and those under 50 cm⁻¹ raised to that, which understates the entropy of what is loosely bound.", "°C": [200, 300, 400], "forward": {"rev-vdW-DF2_zero_point_change_to_the_top_eV": -0.14, "rev-vdW-DF2_prefactor_over_the_top_at_300_°C_per_s": "3.4e+11", "log10_rate_constant_per_s": {"rev-vdW-DF2": [-4.1, -1.4, 0.5], "r²SCAN+rVV10": [-4.3, -1.6, 0.4], "optB88-vdW": [-5.0, -2.1, -0.1], "RPBE": [-6.7, -3.5, -1.3], "range": [2.6, 2.1, 1.8], "range_without_RPBE": [0.9, 0.7, 0.6]}}, "backward": {"rev-vdW-DF2_zero_point_change_to_the_top_eV": -0.03, "rev-vdW-DF2_prefactor_over_the_top_at_300_°C_per_s": "5.0e+12", "log10_rate_constant_per_s": {"rev-vdW-DF2": [10.3, 10.8, 11.1], "r²SCAN+rVV10": [10.0, 10.5, 10.8], "optB88-vdW": [10.0, 10.5, 10.8], "RPBE": [11.6, 11.8, 12.0], "range": [1.6, 1.3, 1.2], "range_without_RPBE": [0.3, 0.3, 0.3]}}}, "in_rev-vdW-DF2": {"apart": {"CH2CH*": "C to 1 Ti", "C2H2*": "C to 1 N and 1 Ti; C to 1 Ti", "H*": "H to 1 Ti"}, "along_the_path": {"before": {"eV_against_the_top_on_the_structures_mesh": -1.63, "parting_C3–H5_Å": 1.1, "bonded": "C to 1 Ti"}, "top": {"eV_against_the_top_on_the_structures_mesh": 0.0, "parting_C3–H5_Å": 1.53, "bonded": "C to 1 Ti (×2); H to 1 N and 1 Ti"}, "after": {"eV_against_the_top_on_the_structures_mesh": -0.07, "parting_C3–H5_Å": 1.9, "bonded": "C to 1 Ti (×2); H to 1 N"}}, "at_the_top": {"bonds_to_the_slab_Å": {"C1–Ti(s)": [2.22], "C3–Ti(s)": [2.31], "H5–N(s)": [1.19], "H5–Ti(s)": [2.0]}, "own_bonds_Å": {"C1–H2": 1.11, "C1–C3": 1.35, "C3–H4": 1.1}, "bader_charge_e": -0.57, "bader_charges_e": {"C1": -0.42, "H2": -0.01, "C3": -0.49, "H4": -0.01, "H5": 0.35}, "work_function_eV": {"clean": 3.17, "with_it": 3.64}, "d_band_centre_of_the_bonded_atoms_when_clean_eV": 0.8, "largest_move_of_a_slab_atom_Å": 0.23, "wavenumbers_cm-1": "783i 189 198 351 383 494 571 907 923 1076 1125 1318 1422 2893 2930", "structure_Å": "C1 0.00 0.00 2.11; H2 -0.47 -0.34 3.05; C3 0.92 0.99 2.11; H4 1.29 1.48 3.03; H5 1.65 0.23 1.02; Ti(s) -0.46 -0.69 0.06; Ti(s) 1.26 1.91 0.02; N(s) 1.75 -0.28 -0.05"}}, "run_times": ["a search for a fragment's poses with the learned potential PET-MAD (101 atoms): 144 s on 16 vCPUs (AMD EPYC).", "a search for a step's saddles with the learned potential PET-MAD (101 atoms): 1,642 s on 16 vCPUs (Intel Xeon).", "rev-vdW-DF2 search for a saddle and its ends in our DFT code, with the learned potential PET-MAD choosing the steps, 2 runs (101 atoms): 223 to 1,585 s each on 16 vCPUs (AMD EPYC, Intel Xeon).", "rev-vdW-DF2 relaxation of a slab in our DFT code (96 atoms): 72 s on 16 vCPUs (Intel Xeon).", "rev-vdW-DF2 single point on a slab in our DFT code, with a search for lower electronic states, 3 runs (96 to 101 atoms): 53 to 481 s each on 16 vCPUs (AMD EPYC, Intel Xeon).", "r²SCAN+rVV10 single point on a slab in our DFT code, with a search for lower electronic states, 2 runs (96 to 101 atoms): 141 to 153 s each on 16 vCPUs (AMD EPYC).", "optB88-vdW single point on a slab in our DFT code, with a search for lower electronic states, 2 runs (96 to 101 atoms): 53 to 72 s each on 16 vCPUs (AMD EPYC).", "RPBE single point on a slab in our DFT code, with a search for lower electronic states, 2 runs (96 to 101 atoms): 62 to 125 s each on 16 vCPUs (AMD EPYC, Intel Xeon).", "searches for saddles and their ends with a learned potential, and not DFT (101 atoms): 16 s on one shared H100.", "rev-vdW-DF2 force constants of an adsorbate by finite differences in our DFT code (101 atoms): 455 s on 16 vCPUs (AMD EPYC)."]}